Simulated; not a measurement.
{"material": "amorphous SiO₂/largely crystalline HfO₂ with an oxide layer of 50% Dy and 50% Gd, at 3.6×10¹⁴ cations/cm²", "family": "thinner and thicker dipole layers between amorphous silica and largely crystalline hafnia", "design": {"dopant": "Dy", "codopant": "Gd", "share": 50, "cations": 4}, "added_cations_1e14_per_cm2": {"Dy": 1.81, "Gd": 1.81}, "method": "Learned potentials made this structure. NEP89 quenched the two films, and PET-MAD relaxed them, and then, with every mass set to 25 u, melted the middle of the stack at 5000 K, held it at 3200 K for 4.5 ps, cooled it to 1400 K in 9 ps and then to 100 K, and relaxed it. r²SCAN in VASP at 420 eV (PAW, Γ point, dipole correction) then relaxed it for up to 12 steps, towards 0.12 eV/Å. Atoms tagged 0 stayed where the potentials put them, and those tagged 2 moved as one body. A threshold shift is the vacuum step of a blank, which is the same stack with a layer of HfO₂, less this stack's. The learned potential is poor for open 4f shells, so it melted Y in place of Dy, and only the DFT relaxation tells the two apart. There Dy is trivalent, with its 4f electrons held in the core, so their levels are left out of the gap. The learned potential is poor for open 4f shells, so it melted Y in place of Gd, and only the DFT relaxation tells the two apart. There Gd is trivalent, with its 4f electrons held in the core, so their levels are left out of the gap. Our DFT code has no PAW file of Eu, Gd or Yb with 4f in the core, so VASP calculated these cells. The undoped ones are our DFT code's. The blank's layer has as many cations as this one. What HSE06 adds to the blank is taken from a blank with eight. No cell was tested for whether bonds still join the silica to the hafnia.", "check_against_measurements": "At this dose the method failed its check. With La, Al and Y, mean shifts from the blank were 0.165 V off, where predicting no shift gives 0.166, though the three came out in the measured order. From the stack with no layer, which wasn't the check's zero, they were 0.05 V off. The measured values were interpolated or scaled from other doses, and the other elements and quantities are unchecked at this one. Measured with Dy alone, in other stacks: about −0.25 V from a 1 nm cap, of which an unknown share reached the interface (Van Elshocht et al., Journal of Vacuum Science and Technology B 27, 209, 2009). Measured with Gd alone, in other stacks: about −0.35 V from a cap of unknown dose, though +0.11 V without the gate's silicon overlayer (Caraveo-Frescas et al., Applied Physics Letters, 2012).", "limits": "There is no silicon channel, gate metal or fixed charge, and the layer was put at the interface by hand. The potentials have no explicit long-range electrostatics. PET-MAD's energies favour large dipoles more than r²SCAN's do, so it probably exaggerates differences between layers. The slab's free faces can set its gap. The melt's height is fixed by an assumed volume for each oxide, which the added thickness mostly repeats.", "note": "This is one small glass. Its step scatters from glass to glass by 0.6 to 1.2 V, depending on the layer, so only the mean of many is a prediction. A state's shares are of its weight inside VASP's PAW spheres, and another division would give other shares.", "caution": "Some of these results are doubtful; see the notes after them.", "zero_of_the_shifts": "The blank only adds HfO₂ to HfO₂, which should shift nothing, yet its vacuum step lies 0.21 ± 0.05 V from that of the stack with no layer, for an unknown cause. So the zero of these shifts is unsure by about that much, and those from the blank were mostly more negative than the measured ones.", "threshold_shift_of_all_cells_V": {"mean": -0.305, "standard_error": 0.072, "cells": 127, "mean_from_the_stack_with_no_layer": -0.09}, "r2SCAN": {"vacuum_step_hafnia_less_silica_eV": -0.267, "slab_gap_eV": 3.94, "highest_filled_state_shares": {"Si": 0.0, "O": 0.94, "Hf": 0.06, "Gd": 0.0, "Dy": 0.0}, "lowest_empty_state_shares": {"Si": 0.01, "O": 0.17, "Hf": 0.76, "Gd": 0.02, "Dy": 0.03}, "threshold_shift_V": -1.334, "largest_force_left_eV_per_angstrom": 0.091, "dopants": {"Dy": {"effective_coordination_number": 4.18, "oxygen_bond_angstrom": 2.211, "share_of_its_oxygens_on_Si": 0.33, "share_of_its_oxygens_on_Hf": 0.89}, "Gd": {"effective_coordination_number": 4.97, "oxygen_bond_angstrom": 2.283, "share_of_its_oxygens_on_Si": 0.46, "share_of_its_oxygens_on_Hf": 0.69}}, "Si_O_Si_bridges": 42, "oxygens_on_one_Si": 12, "O_O_bonds": 0}, "structure_from_the_learned_potentials": {"cell_angstrom": [10.5, 10.5, 28.0], "elements": "Si Si O O Si O O Si O Si Si Si O O O O Si Si O O O O Si O O O O O Si O Si O O O O O Si O Si O Si O O O O O O O O O Si O Si Si Si Si O Si O O O O O Si Si O O O O O O Si O O O O O O Hf O O O O O Hf O O Hf O Hf O O Hf O O O Hf Hf O Hf Hf O O Hf O O O O Hf Hf O Hf Hf Hf O O O O Hf O O O O O O O Hf O Hf Hf O O Hf O O O O Hf Hf Hf O Hf O O Gd O Dy O Dy Gd O O O O", "tags": "1001111011100101110100101010010110101001110001111110100011100001001110101122122121122222211111211212222112122221212111122211111121222121212111221111111111", "positions_angstrom": [[7.931, 2.33, 11.585], [10.06, 7.42, 6.481], [2.42, 7.739, 7.619], [3.787, 8.177, 9.975], [8.94, 9.433, 13.569], [0.404, 3.483, 9.48], [8.829, 5.034, 10.374], [6.4, 3.985, 7.027], [5.481, 10.078, 10.615], [2.822, 0.744, 12.254], [7.489, 0.669, 15.599], [7.18, 6.887, 6.174], [9.618, 8.591, 7.533], [2.091, 1.025, 10.782], [2.889, 2.609, 8.543], [0.731, 9.4, 10.091], [10.193, 4.115, 10.746], [7.342, 4.568, 9.814], [6.654, 5.325, 6.085], [3.433, 5.95, 11.476], [2.307, 5.9, 5.824], [6.117, 7.909, 5.444], [4.778, 5.04, 11.303], [0.992, 3.598, 7.017], [4.329, 4.051, 10.115], [8.722, 7.001, 5.615], [1.384, 7.582, 11.944], [6.251, 1.048, 8.591], [8.091, 9.01, 7.897], [5.249, 4.35, 12.647], [3.432, 8.661, 8.469], [7.363, 2.488, 13.071], [4.163, 1.652, 12.449], [0.709, 1.144, 8.465], [7.038, 3.178, 10.542], [4.889, 4.062, 7.597], [1.92, 6.062, 12.119], [2.571, 5.163, 8.298], [4.986, 8.916, 6.069], [3.317, 9.698, 12.09], [1.578, 0.157, 9.486], [9.42, 7.602, 11.165], [0.806, 8.001, 5.577], [0.138, 6.085, 7.242], [6.625, 2.439, 6.446], [6.582, 6.749, 13.906], [7.759, 0.859, 10.971], [9.479, 2.934, 11.665], [6.102, 1.099, 14.944], [0.749, 5.06, 11.489], [4.445, 8.994, 11.217], [2.778, 10.134, 8.462], [0.17, 8.561, 11.388], [1.266, 2.675, 8.352], [3.678, 4.028, 8.664], [6.469, 0.862, 6.966], [6.296, 5.637, 10.598], [6.084, 8.263, 13.647], [7.602, 9.969, 16.713], [7.447, 4.266, 8.226], [7.717, 10.283, 6.91], [4.834, 8.659, 7.675], [3.55, 8.438, 5.382], [6.779, 0.154, 9.876], [1.484, 5.181, 7.072], [7.299, 7.582, 7.66], [10.098, 9.7, 12.464], [7.744, 9.45, 9.39], [9.398, 8.152, 14.43], [5.354, 0.035, 6.041], [5.218, 8.041, 12.276], [2.321, 7.546, 6.004], [3.617, 3.096, 14.832], [0.044, 7.095, 18.17], [3.665, 4.549, 22.567], [6.111, 8.044, 22.614], [7.674, 1.074, 18.94], [6.43, 6.292, 20.802], [7.547, 1.044, 21.082], [1.644, 8.686, 15.371], [3.71, 6.288, 20.606], [7.45, 8.978, 13.008], [2.727, 7.675, 18.163], [8.964, 9.791, 20.605], [7.548, 4.543, 21.088], [8.918, 8.044, 22.563], [3.664, 1.044, 22.557], [2.299, 8.041, 21.084], [6.106, 1.039, 22.607], [1.216, 2.722, 18.565], [8.461, 4.423, 16.644], [3.233, 5.173, 16.625], [9.012, 10.144, 18.46], [10.193, 4.2, 18.457], [8.912, 1.046, 22.559], [4.923, 2.017, 17.867], [1.864, 4.329, 15.16], [10.212, 6.291, 22.191], [8.355, 6.977, 16.598], [2.299, 4.543, 21.088], [4.964, 9.79, 22.186], [6.429, 2.794, 20.8], [1.184, 9.792, 20.804], [5.299, 2.614, 13.724], [1.906, 0.812, 13.554], [6.109, 4.539, 22.618], [10.104, 1.485, 18.294], [8.958, 2.797, 20.606], [4.961, 6.29, 22.194], [2.296, 1.044, 21.086], [3.709, 2.8, 20.607], [8.941, 5.911, 18.306], [7.55, 8.041, 21.088], [4.328, 3.47, 16.667], [1.18, 6.291, 20.797], [10.266, 9.645, 16.985], [5.964, 3.9, 15.505], [7.863, 8.177, 18.852], [8.497, 2.872, 18.212], [8.916, 4.549, 22.564], [3.712, 9.789, 20.601], [1.179, 2.792, 20.797], [2.28, 1.042, 19.028], [5.744, 6.598, 16.629], [0.848, 5.868, 16.12], [2.306, 4.397, 19.024], [0.01, 7.846, 16.074], [3.202, 10.472, 16.664], [10.211, 9.791, 22.193], [1.806, 6.024, 17.99], [0.861, 8.04, 22.614], [0.855, 1.044, 22.615], [4.961, 2.792, 22.193], [5.086, 9.147, 17.938], [0.859, 4.54, 22.614], [7.565, 4.524, 19.002], [3.668, 8.042, 22.556], [4.074, 0.337, 18.382], [10.21, 2.792, 22.191], [6.657, 8.236, 17.227], [2.17, 2.734, 16.841], [7.133, 5.572, 15.517], [6.435, 9.79, 20.794], [8.958, 6.294, 20.605], [8.071, 6.452, 12.261], [0.512, 2.928, 14.847], [1.427, 0.576, 15.575], [2.065, 5.535, 13.626], [8.971, 3.165, 14.606], [3.608, 8.333, 16.266], [8.188, 1.937, 16.338], [8.683, 0.302, 14.452], [5.482, 8.825, 15.008], [8.484, 5.124, 13.93]]}, "structure_after_r2SCAN": {"cell_angstrom": [10.5, 10.5, 28.0], "elements": "Si Si O O Si O O Si O Si Si Si O O O O Si Si O O O O Si O O O O O Si O Si O O O O O Si O Si O Si O O O O O O O O O Si O Si Si Si Si O Si O O O O O Si Si O O O O O O Si O O O O O O Hf O O O O O Hf O O Hf O Hf O O Hf O O O Hf Hf O Hf Hf O O Hf O O O O Hf Hf O Hf Hf Hf O O O O Hf O O O O O O O Hf O Hf Hf O O Hf O O O O Hf Hf Hf O Hf O O Gd O Dy O Dy Gd O O O O", "tags": "1001111011100101110100101010010110101001110001111110100011100001001110101122122121122222211111211212222112122221212111122211111121222121212111221111111111", "positions_angstrom": [[7.92, 2.376, 11.576], [10.06, 7.42, 6.481], [2.42, 7.739, 7.619], [3.8, 8.221, 9.984], [8.953, 9.516, 13.439], [0.405, 3.487, 9.473], [8.838, 5.054, 10.322], [6.4, 3.985, 7.027], [5.493, 10.117, 10.64], [2.799, 0.831, 12.262], [7.518, 0.78, 15.475], [7.18, 6.887, 6.174], [9.618, 8.591, 7.533], [2.088, 1.07, 10.766], [2.889, 2.609, 8.543], [0.758, 9.409, 10.006], [10.2, 4.153, 10.726], [7.339, 4.599, 9.797], [6.654, 5.325, 6.085], [3.436, 5.99, 11.412], [2.307, 5.9, 5.824], [6.117, 7.909, 5.444], [4.784, 5.083, 11.266], [0.992, 3.598, 7.017], [4.33, 4.059, 10.109], [8.722, 7.001, 5.615], [1.395, 7.646, 11.857], [6.251, 1.048, 8.591], [8.091, 9.01, 7.897], [5.304, 4.43, 12.604], [3.432, 8.661, 8.469], [7.345, 2.568, 13.048], [4.113, 1.772, 12.496], [0.709, 1.144, 8.465], [7.032, 3.219, 10.528], [4.889, 4.062, 7.597], [1.927, 6.132, 12.053], [2.571, 5.163, 8.298], [4.986, 8.916, 6.069], [3.315, 9.791, 12.089], [1.596, 0.184, 9.477], [9.444, 7.627, 11.021], [0.806, 8.001, 5.577], [0.138, 6.085, 7.242], [6.625, 2.439, 6.446], [6.604, 6.8, 13.877], [7.78, 0.906, 10.948], [9.474, 2.986, 11.662], [6.097, 1.175, 14.865], [0.76, 5.108, 11.445], [4.431, 9.054, 11.234], [2.778, 10.134, 8.462], [0.172, 8.596, 11.29], [1.266, 2.675, 8.352], [3.678, 4.028, 8.664], [6.469, 0.862, 6.966], [6.282, 5.683, 10.518], [6.128, 8.317, 13.624], [7.666, 10.093, 16.595], [7.447, 4.266, 8.226], [7.717, 10.283, 6.91], [4.834, 8.659, 7.675], [3.55, 8.438, 5.382], [6.786, 0.173, 9.888], [1.484, 5.181, 7.072], [7.299, 7.582, 7.66], [10.08, 9.767, 12.307], [7.734, 9.459, 9.384], [9.453, 8.246, 14.29], [5.354, 0.035, 6.041], [5.176, 8.102, 12.315], [2.321, 7.546, 6.004], [3.695, 3.41, 14.806], [0.091, 7.355, 18.048], [3.849, 4.722, 22.364], [6.295, 8.216, 22.412], [7.844, 1.25, 18.754], [6.614, 6.464, 20.599], [7.731, 1.216, 20.879], [1.719, 8.736, 15.312], [3.894, 6.461, 20.403], [7.466, 9.007, 12.902], [2.737, 7.872, 18.252], [9.148, 9.964, 20.402], [7.732, 4.715, 20.885], [9.102, 8.216, 22.36], [3.848, 1.217, 22.354], [2.483, 8.213, 20.881], [6.29, 1.212, 22.404], [1.335, 2.901, 18.432], [8.614, 4.5, 16.477], [3.246, 5.554, 16.523], [9.094, 10.271, 18.268], [10.376, 4.442, 18.331], [9.096, 1.218, 22.356], [4.96, 2.196, 17.638], [1.89, 4.51, 15.126], [10.396, 6.464, 21.988], [8.43, 7.085, 16.465], [2.483, 4.715, 20.886], [5.148, 9.962, 21.983], [6.613, 2.966, 20.597], [1.368, 9.965, 20.601], [5.294, 2.732, 13.745], [1.836, 0.878, 13.526], [6.294, 4.711, 22.415], [10.261, 1.68, 18.029], [9.142, 2.969, 20.403], [5.145, 6.463, 21.991], [2.48, 1.216, 20.884], [3.893, 2.972, 20.405], [9.074, 6.077, 18.17], [7.734, 8.214, 20.885], [4.366, 3.804, 16.668], [1.364, 6.464, 20.594], [10.324, 9.819, 16.772], [6.022, 4.015, 15.47], [7.993, 8.383, 18.68], [8.662, 3.027, 18.016], [9.1, 4.722, 22.361], [3.896, 9.962, 20.399], [1.363, 2.965, 20.594], [2.425, 1.229, 18.829], [5.856, 6.636, 16.603], [0.826, 6.014, 16.088], [2.498, 4.558, 18.845], [0.05, 7.958, 15.943], [3.291, 10.53, 16.534], [10.395, 9.963, 21.99], [1.819, 6.216, 17.976], [1.045, 8.212, 22.411], [1.039, 1.216, 22.413], [5.145, 2.964, 21.99], [5.186, 9.254, 17.822], [1.043, 4.712, 22.411], [7.732, 4.674, 18.818], [3.852, 8.215, 22.353], [4.194, 0.484, 18.186], [10.394, 2.965, 21.988], [6.73, 8.345, 17.083], [2.304, 3.014, 16.74], [7.227, 5.635, 15.448], [6.619, 9.963, 20.591], [9.142, 6.466, 20.403], [8.068, 6.522, 12.18], [0.598, 3.085, 14.792], [1.468, 0.62, 15.578], [2.067, 5.678, 13.575], [9.07, 3.242, 14.467], [3.676, 8.285, 16.263], [8.248, 2.048, 16.179], [8.668, 0.386, 14.294], [5.638, 8.881, 15.031], [8.54, 5.199, 13.83]]}, "notes_on_the_results": {"known_limit": "Where our DFT code holds a lanthanide's 4f shell in the core, it uses pslibrary's PAW files with an added f projector. That projector was set by agreement with VASP, so a repeat in VASP isn't wholly independent. "}, "run_times": ["melt and quench of 2 cells with the learned potential PET-MAD, 64 runs (154 atoms): 1,922 to 4,210 s each on 4 vCPUs (AMD EPYC, Intel Xeon).", "r²SCAN relaxation in VASP, 128 runs (154 atoms): 624 to 10,352 s each on 16 vCPUs (AMD EPYC, Intel Xeon).", "HSE06 single point in VASP, 4 runs (154 atoms): 999 to 1,909 s each on 16 vCPUs (AMD EPYC, Intel Xeon)."]}